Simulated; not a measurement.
{"formula": "Ac2ZnTiO6", "space_group": "P4mm", "property": "refractive index and optical absorption", "method": {"name": "r²SCAN by independent particles, moved to HSE06's gap, without excitons, local fields, phonons or spin–orbit coupling", "program": "dft", "known_error": "In our tests on 54 crystals with direct gaps over 1.2 eV, it missed the refractive index measured below the gap by 3% on average, while Abbe numbers were about a quarter too high, and absorption near the edge was often only half the measured."}, "notes": ["The onsets share the error of HSE06's gap. In our tests on 25 oxides of early transition metals to which it gave 2 to 4 eV, HSE06 missed the measured gap, mostly an edge of absorption, by 0.4 eV on average, and was usually too wide.", "The remaining notes are on the crystal's structure and ground state.", "The gap in r²SCAN is typically 20 to 30% too narrow, by our tests."], "caution": "The crystal's structure or ground state is in some doubt; see the notes after the results.", "values": {"refractive_index_at_long_wavelengths": 2.13, "electronic_permittivity": 4.55, "refractive_index_at_589_nm": 2.18, "refractive_index_at_589_nm_by_polarisation": {"across c": 2.2, "along c": 2.13}, "birefringence_at_long_wavelengths": 0.064, "birefringence_at_589_nm": 0.07, "abbe_number": 36, "onset_of_direct_absorption_at_1_per_μm_eV": 4.63, "onset_above_band_gap_eV": 1.01, "onset_of_direct_absorption_at_10_per_μm_eV": 5.04, "direct_absorption_at_589_nm_per_μm": 0, "efficiency_of_an_ideal_solar_cell_0.5_μm_thick_by_direct_absorption_percent": 0.0}, "structure": {"cell": {"a": 5.662, "c": 3.987}, "sites": [["Zn", "1a", 0, 0, 0], ["Ac", "2c", 0.5, 0, 0.4889], ["Ti", "1b", 0.5, 0.5, 0.9888], ["O", "1a", 0, 0, 0.5027], ["O", "1b", 0.5, 0.5, 0.5047], ["O", "4d", 0.2611, 0.2611, 0.0086]], "relaxed_in": "r²SCAN", "starting_structure": "a calculated one from the Alexandria database"}, "ground_state": {"method": "r²SCAN", "program": "dft", "energy_above_hull_meV_per_atom": 21, "magnetic_order": "none"}, "notes_on_the_results": {"notes": ["Every transition is moved up by 1.48 eV, which makes the least direct gap 4.47 eV, as in HSE06. The band gap in HSE06 is 3.63 eV, and without phonons nothing is absorbed between the two.", "The transition across r²SCAN's least direct gap, at R, is forbidden or nearly so: its Kane energy 2|p|²/m is under 0.01 eV. The first transition at that point whose mean Kane energy is 1 eV or more lies 2.54 eV higher.", "Some polarisation reaches 1 per μm at 4.61 eV, and at 4.73 eV all of them do, a spread of 0.12 eV. By axis, it is first reached at 4.73 eV across c and 4.61 eV along c.", "Up to 11 eV, the mean ε₂, smoothed by 0.1 eV, has peaks of 2.4 at 6.0 eV, 5.3 at 7.0 eV, 6.0 at 8.3 eV and 6.1 at 10.5 eV.", "The remaining notes are on the crystal's structure and ground state.", "The crystal's structure is within 0.1 Å of space group P4/mmm.", "The crystal lies 21 meV per atom above another structure of this formula, one from our own calculations in space group Fm-3m."]}, "run_times": {"this_property": ["HSE06 single point (10 atoms, 64 k-points): 14 s on 16 vCPUs (Intel Xeon).", "r²SCAN single point with independent-particle optics, 2 runs (10 atoms, 175 k-points): 38 s (1 k-point for the optics, 45 empty bands) and 6.4 min (58 empty bands, k·p interpolation between the k-points) on 4 vCPUs (Intel Xeon).", "Together these used 32 vCPU-minutes."]}}